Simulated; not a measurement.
{"formula": "ZnGeP2", "space_group": "I-42d", "property": "point defect", "of": {"defect": "Ge vacancy"}, "method": {"name": "HSE06 supercell at one k-point, with the atoms held where r²SCAN left them after a search in PBEsol, and corrected for its size", "program": "VASP 6.6.1, with our DFT code for the band gap and the permittivities, and pydefect 0.10.1 for the correction", "known_error": "This sort of defect wasn't checked systematically, but donors' levels deeper than 0.1 eV were 0.3 eV from measured ones on average, and anion vacancies' 0.5 eV."}, "notes": ["Charges from +2 to −4 were calculated, in a supercell of 48 atoms whose images lie 10.1 Å apart. There, at one mean-value k-point, away from Γ, VASP relaxed 43 defect structures with PBEsol, and then, with r²SCAN, the best at each charge that the defect held. A relaxation stops, often at its first step in the second functional, once it is predicted to gain under 4 meV more in the first or 8 meV in the second, and that gain is counted. One that runs out of steps may have up to 50 meV left. The size correction (after Kumagai and Oba) uses a static permittivity of 12.1 to 12.4 by axis.", "The remaining notes are on the crystal's structure and ground state.", "The gap in r²SCAN is typically 20 to 30% too narrow, by our tests."], "caution": "Some of these results are doubtful; see the notes after them.", "structure": {"cell": {"a": 5.446, "c": 10.73}, "sites": [["Zn", "4a", 0, 0, 0], ["Ge", "4b", 0, 0, 0.5], ["P", "8d", 0.2542, 0.25, 0.125]], "relaxed_in": "r²SCAN", "starting_structure": "a measured one from the Crystallography Open Database"}, "values": {"host_band_gap_eV": 1.89, "stable_charges": [2, 1, 0, -2, -4], "further_charges_may_be_stable": true, "transition_levels": [{"charges": "+2/+1", "above_valence_band_eV": 0.26, "below_conduction_band_eV": 1.63}, {"charges": "+1/0", "above_valence_band_eV": 0.33, "below_conduction_band_eV": 1.56}, {"charges": "0/-2", "above_valence_band_eV": null, "below_conduction_band_eV": null}, {"charges": "-2/-4", "above_valence_band_eV": null, "below_conduction_band_eV": null}]}, "ground_state": {"method": "r²SCAN", "program": "our DFT code", "energy_above_hull_meV_per_atom": 0, "magnetic_order": "none"}, "notes_on_the_results": {"notes": ["VASP then ran HSE06 on seven of the defect's structures and on the perfect cell, with the atoms held. Those are the states that were stable in r²SCAN or might become so, and the hybrid hasn't tested any other charge. The valence-band top is the perfect cell's highest level, moved by r²SCAN's step from its k-point to the true top, and the gap of 1.9 eV is HSE06's by our DFT code.", "A hybrid can put a charge's structures and spins in another order than r²SCAN does, and tends to favour bonds between anions. So any other one that r²SCAN had relaxed was to be repeated too, if by r²SCAN's differences of energy it would come within 0.2 eV of being stable in HSE06, or within 0.8 eV where it has more such bonds than r²SCAN's choice. That added one run, at a charge of −2, but that changes none of the stable states.", "As the Fermi level rises through the gap, the defect's charge goes from +2 to +1, then 0, then −2, then −4. (+2/+1) lies 0.26 eV above the valence-band top and 1.63 eV below the conduction-band bottom. (+1/0) lies 0.33 eV above the valence-band top and 1.56 eV below the conduction-band bottom.", "At a charge of −4, its 4 nearest P (at first 2.33 Å away) move about 0.2 Å inwards. At a charge of −2, one P atom nearby moves 1.7 Å towards the site, and then has 2 P at 2.25 Å and 1 Zn at 2.49 Å. At a charge of 0, one P atom nearby moves 2.3 Å, into the empty site, and then has 3 P at 2.22 to 2.25 Å. At a charge of +1, with one unpaired electron and 43% of the atoms' spin on one Ge, one P atom nearby moves 2.3 Å, into the empty site, and then has 3 P at 2.23 Å. At a charge of +2, one P atom nearby moves 2.2 Å, into the empty site, and then has 3 P at 2.22 to 2.24 Å.", "At a charge of −2 or above, the vacancy's holes can bond the anions around it in many ways. So further starting structures brought those anions together, or moved one towards the empty site. The most promising new structures, if any, were also relaxed in r²SCAN, and count where it finds them clearly lower. A still lower one isn't ruled out. That near the valence-band top, and at so high a charge, (+2/+1) may not lie in the gap at all, given the error of the correction for the cell's size. That near the conduction-band bottom, and at so high a charge, (0/−2) and (−2/−4) may not lie in the gap at all, given the error of the correction for the cell's size.", "At a charge of 0, +1 and +2 it has in effect become P on Ge's site beside a vacancy of P. No barrier to that change was calculated, so a plain vacancy may persist, with other levels. Only the nearest neighbours are listed, so longer bonds may be left out.", "The study in r²SCAN has these doubts, which the hybrid hasn't tested. With the Fermi level at the conduction-band bottom, Zn on Ge's site and a distant vacancy of Zn together cost 2.3 eV less, so there this vacancy may turn into such a pair.", "The charge +1 is stable by only 0.04 eV, which is within this method's error, so it may not be stable at all.", "Separate calculations, on this crystal or similar ones, suggest that, at a charge of −3 or −4, the vacancy may have a lower structure than this search found, in which an atom of another element has left its own site for the empty one. So the values that this is estimated to change most aren't given, and others may be off by some tenths of an eV. The other values and notes are for the structures that were found, which may persist behind a barrier that wasn't calculated.", "The remaining notes are on the crystal's structure and ground state.", "Learned potentials relaxed some other structures of this formula and put them higher, and DFT didn't calculate them, so one may still be lower."]}, "run_times": {"this_property": ["Our DFT code, r²SCAN single point (8 atoms, 75 k-points): 6 s on 4 vCPUs (AMD EPYC).", "Our DFT code, HSE06 single point with band energies (8 atoms, 5×5×5 k-mesh, bands at 3 k-points): 47 s on 16 vCPUs (AMD EPYC).", "Our DFT code, r²SCAN single point with band energies (8 atoms, 147 k-points, bands at 4 k-points): 7 s on 4 vCPUs (AMD EPYC).", "Our DFT code, r²SCAN DFPT Γ-point phonons, permittivity and Born charges with their ground state (8 atoms, 5×5×5 k-mesh, 7×7×7 k-mesh for the density and further k-points of its own for the field's response): 41 s on 16 vCPUs (AMD EPYC).", "pydefect, finite-size charge corrections, 48 runs: 2 to 3 s each on 4 vCPUs, summing to 98 s.", "Its runs, timed or not, include those on the perfect crystal, and the semilocal search for the defect's structures."]}}